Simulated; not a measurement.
{"formula": "ScAlN2", "space_group": "Pmc2_1", "property": "a calculation that gave no result", "of": {"calculation": "a search for hops in a learned potential", "settings": {"ion": "N", "by": "interstitial", "charge": 0}}, "method": {"name": "a search for hops in a learned potential, for the crystal as relaxed in r²SCAN", "program": "UPET 0.3.1, and the DFT code"}, "notes": ["The remaining notes are on the crystal's structure and ground state.", "The gap in r²SCAN is typically 20 to 30% too narrow, by our tests."], "caution": "Some of these results are doubtful; see the notes after them.", "structure": {"cell": {"a": 3.323, "b": 5.904, "c": 4.952}, "sites": [["Sc", "2a", 0, 0.1755, 0], ["Al", "2b", 0.5, 0.3403, 0.4814], ["N", "2a", 0, 0.1831, 0.5643], ["N", "2b", 0.5, 0.3594, 0.1015]], "relaxed_in": "r²SCAN", "starting_structure": "an ordered model of a disordered alloy, made by putting other elements into a structure from the Materials Project or the Crystallography Open Database and relaxing it with the learned potential PET-OMat"}, "ground_state": {"method": "r²SCAN", "program": "dft", "energy_above_hull_meV_per_atom": 197, "magnetic_order": "none"}, "notes_on_the_results": {"notes": ["No barrier is given for interstitial N in a neutral cell in all three directions, since the search in the learned potential failed to reach the saddle of a hop that may decide the barrier, and a second search, in PET-OMat, gave no sound path either. So DFT had no sound path to calculate. The search ran in the learned potential PET-MAD, in a supercell of 64 atoms that repeats every 9.9 Å, with the crystal's lattice held. The interstitial and its saddles were then relaxed again in a cell of 256 atoms (15.4 Å), whose energies are given. The potential has no notion of charge. The interstitial can rest in several forms. Form A is a pair of N atoms 1.41 Å apart that share one N1 site. Form B, which is 1.14 eV higher, is at (0.50, 0.61, 0.45), with 1 Al at 1.84 Å, 2 Sc at 2.15 Å and 1 N at 1.36 Å. Form C, which is 1.55 eV higher, is at (0.50, 0.73, 0.39), with 1 Al at 1.91 Å, 2 Sc at 1.95 Å and 1 N at 1.40 Å. Form D, which is 1.97 eV higher, is at (0.50, 0.14, 0.18), with 1 Al at 2.00 Å, 2 Sc at 2.01 Å and 1 N at 1.43 Å. Energies are counted from the interstitial's lowest form. The interstitial's lowest hops are one from form A to form B, in which 3 atoms move together, by 2.89, 0.77 and 0.76 Å, with its saddle at 1.14 eV; one from form B to form D, in which 2 atoms move together, by 1.37 and 0.76 Å, at 1.98 eV; one from form A to form A, in which 3 atoms move together, by 1.91, 0.77 and 0.77 Å, at 2.26 eV. Of 23 candidate hops, 3 were followed to a saddle. Halfway along, and roughly relaxed by the potential in the smaller cell, 2 hops whose saddles weren't reached lie at 2.57 eV and 2.75 eV. The search broke down there, so that is no result. Their bands had their highest images at 36.33 eV and 2.54 eV when given up, which is no result either. The search was then repeated with PET-OMat as the potential. Halfway along, and roughly relaxed by the potential in the smaller cell, 2 hops whose saddles weren't reached lie at 0.99 eV and 1.02 eV. The search broke down there, so that is no result. Their bands had their highest images at 10.12 eV and 14.57 eV when given up, which is no result either. Every barrier, place, length and energy here, but the perfect crystal's, comes from structures that the learned potential relaxed and DFT didn't. For such a defect a potential can be much farther from DFT than for a simple ion in a salt. Fixed settings of the search for hops, unless a run says otherwise: BFGS relaxes the defect's forms to 0.015 eV/Å or for 150 steps, whichever comes first. A band starts with 5 to 9 images between its ends, and has springs of 1 eV/Å² and the improved tangent. FIRE moves it to 0.3 eV/Å or for 25 steps, and then, with its top image climbing and looser limits for the others, to 0.04 eV/Å or for 80 steps. A band that passes a resting place is split there. A top image that hasn't settled is then moved on its own, by BFGS. A hop is given up if its ends relax to other places, if over 0.12 eV/Å is left on its top image, or if an atom jumps over 2.2 Å between images. In a larger cell BFGS relaxes each form and saddle to 0.01 eV/Å or for 110 steps, with a saddle kept from moving along its band. Any band still running 120 minutes into the search is stopped, and so is any relaxation at 180 minutes. In the supercell the potential has 1.04 eV for the saddle that limits its own easiest path, and on the same structures, with no atom moved, a second potential, PET-OMat, has 1.05 eV.", "In hindsight, the atoms don't move in step in the hop whose moves are 1.91, 0.77 and 0.77 Å, though they're said to move together. At the top of its path, at least one of them has under a third of the fastest one's pace, for the length of its move.", "The remaining notes are on the crystal's structure and ground state.", "Another structure of this formula, one from the Materials Project in space group Pna2_1, lies 20 meV per atom below the crystal."]}, "run_times": {"this_calculation": ["The learned potential PET-MAD, relaxations and nudged elastic bands for an interstitial's hops (65 atoms, at least 3 paths, minima and saddles relaxed again with 257 atoms): 2.0 h on 16 vCPUs (Intel Xeon).", "The learned potential PET-OMat, relaxations and nudged elastic bands for an interstitial's hops (65 atoms, at least 7 paths, minima and saddles relaxed again with 257 atoms): 2.0 h on 16 vCPUs (AMD EPYC).", "Together these used 65 vCPU-hours."]}}